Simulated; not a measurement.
{"formula": "Y4CoTe", "space_group": "Pnma", "property": "altermagnetism and spin splitting", "method": {"name": "r²SCAN", "program": "dft", "known_error": "Its classing of a given order agreed with a second analysis for all 137 antiferromagnets in our tests, so it is as sure as the calculated order and structure."}, "notes": ["The values leave out spin–orbit coupling.", "The remaining notes are on the crystal's structure and ground state.", "r²SCAN can give a metal moments that are too large, or that the real one lacks, and can choose the wrong order."], "values": {"is_altermagnet": false, "largest_spin_moment_within_a_sphere_μB": 1.3, "best_other_order_less_best_altermagnet_meV_per_magnetic_atom": -46}, "structure": {"cell": {"a": 8.224, "b": 3.945, "c": 19.448}, "sites": [["Y", "4c", 0.0114, 0.25, 0.0681], ["Y", "4c", 0.3594, 0.25, 0.9497], ["Y", "4c", 0.3547, 0.25, 0.1457], ["Y", "4c", 0.4631, 0.25, 0.7169], ["Co", "4c", 0.237, 0.25, 0.549], ["Te", "4c", 0.2377, 0.25, 0.3121]], "relaxed_in": "r²SCAN", "starting_structure": "a calculated one from the Alexandria database"}, "ground_state": {"method": "r²SCAN", "program": "dft", "energy_above_hull_meV_per_atom": 46, "magnetic_order": "antiferromagnetic"}, "notes_on_the_results": {"notes": ["In the calculated order, spins are parallel out to 3.95 Å, and opposed in all of the Co–Co pairs at 4.77 Å and in all at 5.12 Å. The real crystal's pattern can be another.", "It isn't an altermagnet, since an inversion takes one spin's atoms to the other's, which makes the two spins' bands the same at every k-point. Of the orders that were searched, the best altermagnet lies 46 meV per Co higher. That compares the best order of each sort on the structure and k-points of the search's rougher runs, and so leaves out what each gains by relaxing."]}}